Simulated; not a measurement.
{"formula": "BaSr5Pt3", "space_group": "P2/m", "property": "electric field gradients and quadrupole couplings", "method": {"name": "r²SCAN", "program": "dft", "known_error": "These runs use's own PAW data, which differ from the ground state's."}, "notes": ["The gradients are for atoms at rest. Vzz is the tensor's principal value of largest size. A coupling is the size of eQVzz/h, for the isotope's tabulated quadrupole moment Q (Stone, IAEA, INDC(NDS)-0833, 2021). A site's number counts its element's sites in the structure's order.", "Spin–orbit coupling is left out, which can move the gradients at and beside Pt. In our tests it moved some heavy elements' by next to nothing, and Bi's in Bi₂Se₃ by over half."], "caution": "Some of these results are doubtful; see the notes after them.", "values": {"sites": {"Ba": {"Vzz_1e21_V_per_m2": -4.42, "asymmetry": 0.99, "isotope": "137Ba", "quadrupole_coupling_size_MHz": 25.2, "highest_NQR_line_MHz": 14.5}, "Sr1": {"Vzz_1e21_V_per_m2": 4.88, "asymmetry": 0.75, "isotope": "87Sr", "quadrupole_coupling_size_MHz": 36.0, "highest_NQR_line_MHz": 5.72}, "Sr2": {"Vzz_1e21_V_per_m2": 5.12, "asymmetry": 0.69, "isotope": "87Sr", "quadrupole_coupling_size_MHz": 37.7, "highest_NQR_line_MHz": 6.04}, "Sr3": {"Vzz_1e21_V_per_m2": 5.53, "asymmetry": 0.58, "isotope": "87Sr", "quadrupole_coupling_size_MHz": 40.8, "highest_NQR_line_MHz": 6.61}, "Sr4": {"Vzz_1e21_V_per_m2": 4.89, "asymmetry": 0.65, "isotope": "87Sr", "quadrupole_coupling_size_MHz": 36.1, "highest_NQR_line_MHz": 5.81}, "Sr5": {"Vzz_1e21_V_per_m2": 5.54, "asymmetry": 0.6, "isotope": "87Sr", "quadrupole_coupling_size_MHz": 40.9, "highest_NQR_line_MHz": 6.61}, "Pt1": {"Vzz_1e21_V_per_m2": -5.92, "asymmetry": 0.69, "Vzz_axis": "at 56° to its shortest bond (to Sr)"}, "Pt2": {"Vzz_1e21_V_per_m2": -5.47, "asymmetry": 0.1, "Vzz_axis": "at 80° to its shortest bond (to Sr)"}, "Pt3": {"Vzz_1e21_V_per_m2": -7.48, "asymmetry": 0.42, "Vzz_axis": "at 48° to its shortest bond (to Sr)"}, "Pt4": {"Vzz_1e21_V_per_m2": 4.93, "asymmetry": 0.13, "Vzz_axis": "along b"}}}, "structure": {"cell": {"a": 7.146, "b": 4.494, "c": 21.662, "beta": 90.68}, "sites": [["Ba", "2m", 0.2758, 0, 0.2268], ["Sr", "2m", 0.2757, 0, 0.8943], ["Sr", "2m", 0.2908, 0, 0.5626], ["Sr", "2n", 0.2066, 0.5, 0.3988], ["Sr", "2n", 0.2237, 0.5, 0.0574], ["Sr", "2n", 0.2266, 0.5, 0.7258], ["Pt", "1a", 0, 0, 0], ["Pt", "1h", 0.5, 0.5, 0.5], ["Pt", "2m", 0.0071, 0, 0.6656], ["Pt", "2n", 0.4964, 0.5, 0.8355]], "relaxed_in": "r²SCAN", "starting_structure": "a calculated one from the Alexandria database"}, "ground_state": {"method": "r²SCAN", "program": "dft", "energy_above_hull_meV_per_atom": 11, "magnetic_order": "none"}, "notes_on_the_results": {"notes": ["By Löwdin's projections in the DFT code, Pt1's d orbitals hold 9.24 electrons, and dxy + dx²−y² − (dxz + dyz)/2 − dz² is 0.00, with z along the axis of Vzz; Pt2's d orbitals hold 9.24 electrons, and dxy + dx²−y² − (dxz + dyz)/2 − dz² is 0.00, with z along the axis of Vzz; Pt3's d orbitals hold 9.24 electrons, and dxy + dx²−y² − (dxz + dyz)/2 − dz² is −0.01, with z along the axis of Vzz. These counts move charge from anions to cations, so they compare only between sites with like neighbours, and to about 0.03 electron. A positive imbalance makes Vzz more positive, but uneven p orbitals, which aren't counted, often outweigh it.", "The gradient at Pt1, Pt2, Pt3 and Pt4 is what is left of large parts that cancel.", "At Ba, Sr1, Sr2, Sr3, Sr4 and Sr5, a coarser mesh of k-points may change the gradient by up to a quarter, or by 0.04 × 10²¹ V/m² where it is small.", "We haven't compared a gradient at Pt1, Pt2, Pt3 and Pt4 with measurement, so the known error doesn't cover it.", "Where the asymmetry is near 1, Vzz's sign and axis say little."]}, "run_times": {"this_property": ["r²SCAN single point with electric field gradients (18 atoms, 280 k-points): 46 s on 16 vCPUs (Intel Xeon).", "r²SCAN single point with electric field gradients on a coarser k-mesh as a check (18 atoms, 144 k-points): 2.4 min on 4 vCPUs (Intel Xeon).", "r²SCAN single point (18 atoms, 144 k-points): 49 s on 16 vCPUs (AMD EPYC).", "Together these used 35 vCPU-minutes."]}}